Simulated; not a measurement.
{"formula": "Sr2BiScO6", "space_group": "P2_1/c", "property": "point defect", "of": {"defect": "Bi vacancy"}, "method": {"name": "r²SCAN supercell at one k-point, searched from several starting structures in PBEsol, corrected for its size, and set against HSE06's band edges", "program": "VASP 6.6.1, with our DFT code for the band edges and the permittivity, our DFT code for the search for higher spins, and pydefect 0.10.1 for the correction", "known_error": "This sort of defect wasn't checked systematically, but donors' levels deeper than 0.1 eV were 0.4 eV from measured ones on average, and anion vacancies' 0.6 eV; formation energies were 0.5 eV off for Schottky and Frenkel pairs, nearly all in halides, and a like calculation of neutral oxygen vacancies was 0.8 eV off."}, "notes": ["Charges from +3 to −5 were calculated, in a supercell of 80 atoms whose images lie 11.6 Å apart. There, at one mean-value k-point, away from Γ, VASP relaxed 83 defect structures with PBEsol, and then, with r²SCAN, the best at each charge that the defect held. A relaxation stops, often at its first step in the second functional, once it is predicted to gain under 4 meV more in the first or 8 meV in the second, and that gain is counted. One that runs out of steps may have up to 50 meV left. The size correction (after Kumagai and Oba) uses a static permittivity of 19 to 22 by axis.", "The remaining notes are on the crystal's structure and ground state.", "The gap in r²SCAN is typically 20 to 30% too narrow, by our tests."], "caution": "Some of these results are doubtful; see the notes after them.", "values": {"host_band_gap_eV": 3.7, "stable_charges": null, "transition_levels": [{"charges": "+3/+2", "above_valence_band_eV": 1.53, "below_conduction_band_eV": 2.17}, {"charges": "+2/+1", "above_valence_band_eV": null, "below_conduction_band_eV": null}, {"charges": "+1/-1", "above_valence_band_eV": null, "below_conduction_band_eV": null}, {"charges": "-1/-5", "above_valence_band_eV": null, "below_conduction_band_eV": null}], "formation_energy_with_fermi_level_at_valence_band_top_eV": {"+3": 1.47, "+2": 3.0, "+1": null, "0": 6.79, "-1": 8.54, "-2": null, "-3": null, "-5": null}, "formation_energy_with_fermi_level_in_mid_gap_eV": null, "growth_for_these_energies": {"favours_the_defect": "most", "chemical_potentials_from_elements_at_0_K_eV": {"Bi": -2.32}, "in_equilibrium_with": ["O₂ gas at 1000 K and 1 bar", "solid SrSc₂O₄ from the Materials Project", "solid SrO from the Materials Project"]}, "opposite_growth": {"chemical_potentials_from_elements_at_0_K_eV": {"Bi": -1.42}, "in_equilibrium_with": ["solid SrSc₂O₄ from the Materials Project", "solid Sr₂Bi₂O₅ from the Materials Project", "solid SrBi₂O₄ from the Materials Project"], "adds_to_formation_energy_eV": 0.91}, "unpaired_electrons": {"+3": 2, "+2": 1, "+1": 0, "-1": 0, "-5": null}}, "structure": {"cell": {"a": 5.785, "b": 5.827, "c": 10.029, "beta": 125.2}, "sites": [["Sr", "4e", 0.2574, 0.0331, 0.7502], ["Bi", "2a", 0, 0, 0], ["Sc", "2d", 0.5, 0, 0.5], ["O", "4e", 0.1755, 0.0186, 0.2499], ["O", "4e", 0.252, 0.714, 0.0393], ["O", "4e", 0.3254, 0.2139, 0.0393]], "relaxed_in": "r²SCAN", "starting_structure": "a calculated one from the Alexandria database"}, "ground_state": {"method": "r²SCAN", "program": "our DFT code", "energy_above_hull_meV_per_atom": 0, "magnetic_order": "none"}, "notes_on_the_results": {"notes": ["Aligned by the mean electrostatic potential, HSE06's valence-band top lies 0.75 eV below r²SCAN's, and its conduction-band bottom 0.35 eV above r²SCAN's, whose gap is 2.60 eV with the supercell's settings. These values leave out spin–orbit coupling, which widens the ground state's gap by 0.03 eV. Unless it is said below, a deep level stays put while those edges move, so its depth changes by that edge's shift.", "At a charge of −5, its 6 nearest O (at first 2.10 Å away) move about 0.2 Å outwards. At a charge of −1, one O atom nearby moves 1.8 Å, and then has 2 O at 1.46 Å. At a charge of +2, with one unpaired electron and 64% of the atoms' spin on two O, one O atom nearby moves 1.6 Å, and then has 2 O at 1.41 to 1.47 Å, while one other O atom moves 1.4 Å, and 5 atoms have between them formed 3 O–O bonds of 1.41 to 1.47 Å. At a charge of +3, with two unpaired electrons and 67% of the atoms' spin on three O, one O atom nearby moves 1.6 Å, and then has 2 O at 1.38 to 1.43 Å, while one other O atom moves 1.5 Å, and 5 atoms have between them formed 3 O–O bonds of 1.34 to 1.43 Å.", "At a charge of −3 it or the atoms near it can rearrange, but the best such structure that was found misses being stable by 0.33 eV where it comes nearest: its 6 nearest O (at first 2.10 Å away) move by up to 0.3 Å outwards and 0.4 Å inwards, and two O have formed a bond of 1.49 Å.", "Where a closed shell's last filled and first empty orbitals lay close in energy and were at least partly localised, our DFT code relaxed it in r²SCAN both without spin and as a triplet. For the charge of +3, where they lay 0.44 eV apart, the triplet was then relaxed in VASP too, and there it lies 0.36 eV lower than the closed shell, and so takes its place. No state with opposed spins and no net moment was sought.", "At a charge of +3 at least one starting structure didn't settle, or rearranged the whole cell, and is left out. At a charge of −3 or above, the vacancy's holes can bond the anions around it in many ways. So further starting structures brought those anions together, or moved one towards the empty site. The most promising new structures, if any, were also relaxed in r²SCAN, and count where it finds them clearly lower. A still lower one isn't ruled out. At a charge of −5 the correction for the cell's size is 3.6 eV. It takes the charge as a point, and hasn't been tested here at so high a charge, so what rests on that state is less sure than usual.", "The closed shell at a charge of +1 came out unstable beside a stable open one, from whose structure it wasn't started. So a lower form or spin of it may have been missed, and its energy and levels aren't settled. That charge may be the lowest in mid-gap, so the energy there isn't settled. With the Fermi level at the conduction-band bottom, Sc on Bi's site and a distant vacancy of Sc together cost 2.5 eV less, so there this vacancy may turn into such a pair.", "These numbers aren't settled, and are only for information. With the Fermi level at the valence-band top, the formation energy came out at 5.28 eV at a charge of +1. Counted from the valence-band top, the runs put the level (+2/−1) at 1.84 eV.", "O₂ is taken as no richer than at 1000 K and 1 bar, and all else is at 0 K. With the Fermi level near enough to the conduction-band bottom its energy is below zero, so it would form until it had pushed the Fermi level back.", "The size correction reaches 3.6 eV, so the energy at a charge of −3 and −5 is less sure. Its structure at a charge of +1 isn't described here, and may differ by bonds that are broken or made. Each charge's spin was chosen at a k-point that splits degenerate levels, and in PBEsol unless another came close there or a triplet was run as above, so a higher one may be the true one. Only the nearest neighbours are listed, so longer bonds may be left out. In such a compound of Bi, HSE06's gap may be too wide as well as too narrow, and the levels' depths err with it. The edges' error also passes into the formation energies of charged states, and of those with a shallow or localised carrier.", "Separate calculations, on this crystal or similar ones, suggest that, at a charge of −2, −3, −4 or −5, the vacancy may have a lower structure than this search found, in which an atom of another element has left its own site for the empty one. So the values that this is estimated to change most aren't given, and others may be off by some tenths of an eV. The other values and notes are for the structures that were found, which may persist behind a barrier that wasn't calculated.", "At some charges this defect may be lower with a carrier that traps itself beside it, since such a trap wasn't sought at every charge. So the values that this is likeliest to change aren't given, and the others are for the structures that were found."]}, "run_times": {"this_property": ["Our DFT code, r²SCAN single point (20 atoms, 36 k-points): 10 s on 4 vCPUs (AMD EPYC).", "Our DFT code, HSE06 single point with band energies (20 atoms, 36 k-points, bands at 5 k-points): 2.4 min on 16 vCPUs (AMD EPYC).", "Our DFT code, r²SCAN single point with band energies (20 atoms, 64 k-points, bands at 4 k-points): 16 s on 4 vCPUs (AMD EPYC).", "Our DFT code, r²SCAN DFPT Γ-point phonons, permittivity and Born charges with their ground state (20 atoms, 60 k-points, further k-points of its own for the field's response): 54 s on 16 vCPUs (AMD EPYC).", "pydefect, finite-size charge corrections, 105 runs: 2 to 5 s each on 4 vCPUs, summing to 4.5 min.", "Our DFT code, r²SCAN relaxation of a supercell's atoms, to compare its spins, 2 runs (79 atoms, 1 k-point): 1.7 min (3 steps) and 26 min (spin-polarised, 7 steps) on 4 vCPUs (Intel Xeon).", "Its runs, timed or not, include those on the perfect crystal, and any on an element, but not those behind its hull of competing phases."]}}